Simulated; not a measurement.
{"formula": "C28H30MnN4O8", "space_group": "P-1", "property": "relaxed structure and formation energy", "method": {"name": "r²SCAN+rVV10", "program": "dft", "known_error": "On molecular and organic crystals with hydrogen in our tests, none with a Hubbard U, it put 14 formation energies 0.1 eV per atom below their measured enthalpies, and made volumes 5% too small, on average. Its competing phases and elements may have used any of our builds. Put on one zero, their energies agreed within 0.13 meV per atom in nine of ten, but about one magnetic run in fifty ended in another state."}, "notes": ["DFT took every step of the relaxation. No distortion of lower symmetry was looked for, except any that an order of spins or orbitals brings, so the crystal may be unstable against one.", "The hull is built from a list of measured and predicted phases of these elements, in the same method. Most of those were relaxed by a learned potential and then loosely by DFT, which in a few left the potential's cell as it was.", "In our tests the cohesive energies of 22 transition metals missed by 0.4 eV per atom on average, and a compound carries its elements' errors in proportion.", "The formation energy leaves out zero-point energy, which matters with so much hydrogen, and in our tests those of compounds rich in N–H bonds lay 0.06 to 0.19 eV per atom below their measured enthalpies.", "The cohesive energy is relative to free atoms, and not to free molecules.", "An organic compound can lie far above the hull and still keep, since its bonds change only over high barriers.", "The groups are judged by their atoms' distances, and leave out bonds to metals.", "A label such as N1 counts that element's sites, in the structure's order.", "The formation energy is relative to N₂ molecules, H₂ molecules, antiferromagnetic δ-Mn (lower in r²SCAN+rVV10 than its usual form), graphite and O₂ molecules.", "Our list of phases has no other structure of this formula, so none was compared.", "Without a U, the gap in r²SCAN+rVV10 of a compound with moments on an open d shell can be several times too narrow.", "r²SCAN+rVV10 can choose the wrong magnetic order, or give one to a crystal that really has none."], "caution": "Some of these results are doubtful; see the notes after them.", "values": {"formation_energy_eV_per_atom": -0.33, "energy_above_hull_meV_per_atom": 147, "cohesive_energy_eV_per_atom": 5.0, "band_gap_eV": 1.15, "gap_is_direct": false, "least_direct_gap_eV": 1.19, "density_g_per_cm3": 1.55, "volume_Å3_per_atom": 9.16, "magnetic_order": "ferromagnetic", "kind_of_order_is_decided_in_this_method": false, "net_moment_μB_per_formula_unit": 5.0, "covalent_groups_of_non_metals_per_formula_unit": {"C6H6N2O": 2, "C8H7O2": 2, "H2O": 2}, "dimensions_of_bonding": 0, "is_polar": false, "nearest_neighbours_Å": {"H–O": 0.97, "N–H": 1.02, "H–C": 1.08, "C–O": 1.25, "N–C": 1.33, "C–C": 1.39, "Mn–O": 2.09}, "neighbours": {"N1": "2 H at 1.02 and 1.03 Å (118° apart) and 1 C at 1.33 Å", "N2": "2 C at 1.33 and 1.34 Å (118° apart) and 1 Mn at 2.27 Å", "H1, H2, H4, H5, H7, H10, H11, H12, H13, H14 and H15": "1 C at 1.08 to 1.10 Å", "H3 and H6": "1 N at 1.02 to 1.03 Å, facing 1 O at 1.77 to 1.86 Å (N–H···O 173 to 175°)", "H8": "1 O at 0.97 Å", "H9": "1 O at 0.98 Å, facing 1 O at 1.71 Å (O–H···O 167°)", "Mn": "4 O (2 at 2.09 and 2 at 2.19 Å) and 2 N at 2.27 Å [MnO₄N₂ octahedron, angles 85 to 95°]", "C1": "3 H (2 at 1.09 and 1 at 1.10 Å) and 1 C at 1.50 Å", "C2 and C8": "1 H at 1.08 Å, 1 N at 1.33 to 1.34 Å and 1 C at 1.39 Å (N–C–C 123°)", "C3": "2 O at 1.25 and 1.27 Å (125° apart) and 1 C at 1.50 Å", "C4": "1 O at 1.25 Å, 1 N at 1.33 Å (O–C–N 121°) and 1 C at 1.49 Å", "C5, C7, C9, C11, C12 and C13": "1 H at 1.08 to 1.09 Å and 2 C at 1.39 to 1.40 Å (C–C–C 119 to 121°)", "C6, C10 and C14": "3 C at 1.39 to 1.50 Å", "O1": "1 C at 1.27 Å and 1 Mn at 2.09 Å (C–O–Mn 137°)", "O2": "2 H at 0.97 and 0.98 Å (106° apart) and 1 Mn at 2.19 Å", "O3 and O4": "1 C at 1.25 Å"}, "lowest_mixture_of_other_formulas": [{"formula": "NH3·H2O", "space_group": "Pbca", "share_of_atoms": 0.394, "formation_energy_eV_per_atom": -0.675}, {"formula": "C", "share_of_atoms": 0.377}, {"formula": "CH4", "space_group": "I-43m", "share_of_atoms": 0.088, "formation_energy_eV_per_atom": -0.258, "structure_is_from": "the Materials Project"}, {"formula": "H2O", "space_group": "R-3", "share_of_atoms": 0.085, "formation_energy_eV_per_atom": -1.067, "structure_is_from": "the Materials Project"}, {"formula": "MnO(OH)", "space_group": "P2_1/c", "share_of_atoms": 0.056, "formation_energy_eV_per_atom": -1.754, "structure_is_from": "the Materials Project"}], "energy_above_that_mixture_meV_per_atom": 147}, "structure": {"cell": {"a": 7.217, "b": 10.172, "c": 10.338, "alpha": 65.85, "beta": 76.7, "gamma": 70.86}, "sites": [["N", "2i", 0.147, 0.5048, 0.124], ["N", "2i", 0.2128, 0.8388, 0.8985], ["H", "2i", -0.0046, 0.2854, 0.4982], ["H", "2i", -0.0016, 0.8575, 0.7867], ["H", "2i", 0.0139, 0.5535, 0.0835], ["H", "2i", 0.0936, 0.0898, 0.5437], ["H", "2i", 0.1793, 0.2144, 0.3804], ["H", "2i", 0.1867, 0.5569, 0.1758], ["H", "2i", 0.1809, 0.4387, 0.5182], ["H", "2i", 0.213, 0.1923, 0.8148], ["H", "2i", 0.2278, 0.2018, 0.9581], ["H", "2i", 0.2134, 0.6761, 0.6732], ["H", "2i", 0.3056, 0.0209, 0.2685], ["H", "2i", 0.4283, 0.9676, 0.6253], ["H", "2i", 0.4468, 0.8096, 0.9992], ["H", "2i", 0.4487, 0.4481, 0.6245], ["H", "2i", 0.4404, 0.4467, 0.2674], ["Mn", "1a", 0, 0, 0], ["C", "2i", 0.1296, 0.1972, 0.4932], ["C", "2i", 0.1501, 0.802, 0.8086], ["C", "2i", 0.2461, 0.7776, 0.2547], ["C", "2i", 0.2667, 0.3942, 0.084], ["C", "2i", 0.2706, 0.7016, 0.7459], ["C", "2i", 0.2867, 0.2023, 0.5625], ["C", "2i", 0.2932, 0.3373, 0.5648], ["C", "2i", 0.3992, 0.776, 0.928], ["C", "2i", 0.4334, 0.0736, 0.6235], ["C", "2i", 0.4077, 0.7849, 0.3187], ["C", "2i", 0.4163, 0.9201, 0.3181], ["C", "2i", 0.4442, 0.3434, 0.6231], ["C", "2i", 0.4637, 0.6345, 0.7783], ["C", "2i", 0.4698, 0.3277, 0.1284], ["O", "2i", 0.1312, 0.9017, 0.1892], ["O", "2i", 0.2108, 0.1364, 0.9163], ["O", "2i", 0.2126, 0.3452, 0.0099], ["O", "2i", 0.2339, 0.6519, 0.2703]], "relaxed_in": "r²SCAN+rVV10", "before_relaxation": {"source": "a measured one from the Crystallography Open Database", "space_group": "P-1", "cell": {"a": 7.329, "b": 10.177, "c": 10.629, "alpha": 66.85, "beta": 78.23, "gamma": 70.21}, "sites": [["N", "2i", 0.1531, 0.5087, 0.1183], ["N", "2i", 0.2117, 0.8407, 0.8959], ["H", "2i", 0.0023, 0.2797, 0.5049], ["H", "2i", 0.0221, 0.8477, 0.7847], ["H", "2i", 0.042, 0.545, 0.084], ["H", "2i", 0.1053, 0.1115, 0.5237], ["H", "2i", 0.1563, 0.2371, 0.3908], ["H", "2i", 0.19, 0.555, 0.159], ["H", "2i", 0.2021, 0.4333, 0.5161], ["H", "2i", 0.208, 0.19, 0.814], ["H", "2i", 0.218, 0.205, 0.942], ["H", "2i", 0.2239, 0.6818, 0.6836], ["H", "2i", 0.3426, 0.0099, 0.2714], ["H", "2i", 0.4129, 0.9885, 0.6233], ["H", "2i", 0.4418, 0.8029, 0.9858], ["H", "2i", 0.4472, 0.4355, 0.6205], ["H", "2i", 0.4547, 0.4328, 0.2602], ["Mn", "1a", 0, 0, 0], ["C", "2i", 0.1217, 0.2097, 0.4879], ["C", "2i", 0.1508, 0.8038, 0.8066], ["C", "2i", 0.262, 0.7853, 0.2442], ["C", "2i", 0.27, 0.394, 0.0837], ["C", "2i", 0.271, 0.7035, 0.7458], ["C", "2i", 0.2809, 0.2108, 0.5572], ["C", "2i", 0.2937, 0.3441, 0.5582], ["C", "2i", 0.3975, 0.7766, 0.9256], ["C", "2i", 0.4195, 0.0786, 0.6223], ["C", "2i", 0.4196, 0.7869, 0.315], ["C", "2i", 0.4331, 0.9206, 0.3145], ["C", "2i", 0.4411, 0.3455, 0.621], ["C", "2i", 0.4623, 0.6358, 0.7786], ["C", "2i", 0.472, 0.3271, 0.1289], ["O", "2i", 0.1608, 0.9124, 0.1724], ["O", "2i", 0.1832, 0.151, 0.906], ["O", "2i", 0.216, 0.3413, 0.0147], ["O", "2i", 0.2424, 0.6627, 0.2599]]}}, "measured": ["Measured at 100 K: a = 7.329 Å, b = 10.177 Å, c = 10.629 Å, α = 66.85°, β = 78.23° and γ = 70.21° (Acta Crystallographica E, 2010; COD 2225801). The relaxed volume is 4.9% smaller. In the measured cell, the relaxed fractional coordinates put every atom within 0.29 Å of its measured place."], "notes_on_the_results": {"notes": ["The strongest bonds, judged by their lengths, form separate MnC₂₈O₈N₄H₃₀ groups, and the shortest contact between those is H–O at 1.71 Å. Between atoms other than H it is O–O at 2.67 Å.", "Started from a learned potential's guess instead, DFT ends with 68 of the 71 atoms over 0.15 Å from the places that are given, by up to 2.15 Å for H, in a cell that is strained by up to 29%. That is 56 meV higher for all 71 atoms together, though on another k-mesh.", "The magnetic order is undecided, since the lowest states are too close to rank with confidence. The spins lie 7.2 Å or more apart and hardly couple, so they would be paramagnetic at all but the lowest temperatures.", "The band gap runs from the top of the valence bands at the zone-boundary point k = (0.5, 0, 0.5) in the majority spin to the bottom of the conduction bands at the zone-boundary point k = (0, 0.5, 0) in the other. The least direct gap within one spin lies at the zone-boundary point k = (0, 0, 0.5). Here k is in the reciprocal axes of the conventional cell."]}, "run_times": {"relaxation_and_ground_state": ["The learned potential PET-OMat, first guess at the structure, which DFT may not use (71 atoms): 40 s on 4 vCPUs (Intel Xeon).", "r²SCAN+rVV10 single point, 32 runs (spin-polarised): from 7 s (71 atoms, 12 k-points, light settings) to 82 s (71 atoms, 96 k-points) on 16 vCPUs, summing to 8.8 min.", "r²SCAN+rVV10 relaxation, 10 runs (spin-polarised): from 15 s (71 atoms, 18 k-points, 2 steps) to 5.1 min (142 atoms, 48 k-points, 2 steps) on 16 vCPUs, summing to 13 min.", "r²SCAN+rVV10 single point with band energies, 2 runs (71 atoms, 96 k-points, spin-polarised): 54 s (bands at 45 k-points) and 73 s (bands at 67 k-points) on 16 vCPUs (AMD EPYC).", "Together these used 6.4 vCPU-hours."]}}